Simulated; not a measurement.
{"formula": "Zr2Ni", "space_group": "Pnma", "property": "orbital make-up of the electronic states", "method": {"name": "r²SCAN, with Löwdin's projections of the states", "program": "our DFT code", "known_error": "In our tests on 61 crystals, our DFT code and VASP agreed within 0.05 eV on a centre and 1 point on a share nine times in ten, but another choice of orbitals often changes a share by 10 to 60% of itself, and typically moves a centre by 0.1 eV, or by 0.3 for an early metal's d and 0.7 for a metal's p."}, "notes": ["Our DFT code projects the states on free atoms' orbitals, made orthogonal by Löwdin's method, and our own script averages over energy, so counts and shares are approximate.", "A shell's centre is the mean energy of the middle 80% of its filled states, over all its element's atoms, and its marks are the means around their 10% and 90% points. Its count includes its share of the bonds, so a formally empty shell has one too.", "Energies are from the Fermi level, and states are counted down to −12 eV, or −17 for Zr 4d. A shell may have gaps between its marks, so its centre is a mean and needn't be a level. Weight in a distant band can pull a mark far out, and the centre too.", "Densities of states are of both spins, and are converged to about 5%, except beside narrow peaks and in dips. Those at the Fermi level are averaged over about 0.1 eV, so beside a steep edge they take in its tail.", "The rest of the states lies in shells that aren't named, such as most elements' outer s, or in no orbital, as between the atoms. Most metals' empty p shells aren't projected on, so their neighbours' counts and shares take in part of that weight."], "values": {"filled_shells": {"Zr 4d": {"electrons_per_atom": 3.1, "centre_eV": -1.98, "lower_mark_eV": -3.7, "upper_mark_eV": -0.4}, "Ni 3d": {"electrons_per_atom": 8.7, "centre_eV": -2.62, "lower_mark_eV": -3.3, "upper_mark_eV": -1.7}}, "states_at_the_fermi_level_per_eV_per_atom": 0.73, "mean_states_per_eV_per_atom_in_ranges_from_the_fermi_level": {"−1.5 to 0 eV": 0.88, "−0.3 to 0 eV": 0.63, "0 to 0.3 eV": 0.9, "0 to 1.5 eV": 0.99}, "shares_at_the_fermi_level_percent": {"Zr 4d": 70, "Ni 3d": 17, "the rest": 14}, "states_at_the_fermi_level_per_eV_per_atom_of_its_element": {"Zr 4d": 0.76, "Ni 3d": 0.36}}, "structure": {"cell": {"a": 6.979, "b": 4.423, "c": 7.394}, "sites": [["Zr", "4c", 0.0295, 0.25, 0.1625], ["Zr", "4c", 0.1466, 0.25, 0.5912], ["Ni", "4c", 0.2782, 0.25, 0.9117]], "relaxed_in": "r²SCAN", "starting_structure": "a calculated one from the Alexandria database"}, "ground_state": {"method": "r²SCAN", "program": "our DFT code", "energy_above_hull_meV_per_atom": 34, "magnetic_order": "none"}, "notes_on_the_results": {"notes": ["Within 1.5 eV of the Fermi level the density of states, per eV and atom and averaged over about 0.1 eV, is highest (1.30) at −0.95 eV. It stays above half of that from −1.38 to −0.23 eV. Within 1.5 eV of the Fermi level it is lowest (0.57) at the lower end of that range.", "The remaining notes are on the crystal's structure and ground state.", "The crystal lies 34 meV per atom above another structure of this formula, a measured one (COD 1539772) in space group I4/mcm."]}, "run_times": {"this_property": ["Our DFT code, r²SCAN single point with density of states (12 atoms, 200 k-points, 1,350-point k-mesh for the density of states): 49 s on 16 vCPUs (Intel Xeon)."]}}